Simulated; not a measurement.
{"formula": "MgFeSnO4", "space_group": "Imma", "property": "magnetic ground state among collinear orders", "method": {"name": "r²SCAN+U (U = 2.5 eV on Fe)", "program": "dft", "known_error": "On oxides and halides with a U in our tests, it told rightly whether a magnet has a net moment or is an antiferromagnet in 158 of 184, missed measured ordered moments by 0.3 μB on average, and gave an order to 10 of 11 that really have none. Its competing phases and elements may have used one too. Put on one zero, their energies agreed within 0.13 meV per atom in nine of ten, but about one magnetic run in fifty ended in another state."}, "notes": ["The moments are spins alone, and a site's is that within a sphere whose radius is about 0.4 of its atom's shortest bond.", "The values with spin–orbit coupling rest on a further run, with no atom moved and the spins started along c. All the others leave it out.", "In our tests on oxides, the gap in r²SCAN with a U missed measured ones by 0.5 eV on average, and was about as often too wide as too narrow."], "caution": "Some of these results are doubtful; see the notes after them.", "values": {"magnetic_order": "antiferromagnetic", "kind_of_order_is_decided_in_this_method": true, "net_moment_μB_per_formula_unit": 0.0, "site_moments_μB": {"Fe": [3.48, -3.48]}, "with_spin_orbit": {"sizes_of_spin_moments_μB": {"Fe": 3.48}}, "without_it_on_the_same_k_points": {"sizes_of_spin_moments_μB": {"Fe": 3.48}}, "list_of_orders": [{"order": "the ground state's order (spins opposed in all of the Fe–Fe pairs at 3.02 Å, none at 5.41 Å and none at 6.25 Å)", "energy_meV_per_magnetic_atom": -9.0}, {"order": "spins opposed in all of the Fe–Fe pairs at 3.02 Å, half at 5.41 Å and all at 6.25 Å", "energy_meV_per_magnetic_atom": -7.9}, {"order": "spins opposed in all of the Fe–Fe pairs at 3.02 Å, all at 5.41 Å and none at 6.25 Å", "energy_meV_per_magnetic_atom": -6.0}, {"order": "spins opposed in half of the Fe–Fe pairs at 3.02 Å, half at 5.41 Å and all at 6.25 Å", "energy_meV_per_magnetic_atom": -5.9}, {"order": "parallel spins", "energy_meV_per_magnetic_atom": 0}]}, "structure": {"cell": {"a": 6.016, "b": 6.254, "c": 8.827}, "sites": [["Mg", "4e", 0, 0.25, 0.6385], ["Fe", "4c", 0.25, 0.25, 0.25], ["Sn", "4a", 0, 0, 0], ["O", "8h", 0, 0.011, 0.2311], ["O", "8i", 0.2334, 0.25, 0.9997]], "relaxed_in": "r²SCAN+U (U = 2.5 eV on Fe)", "starting_structure": "a calculated one from the Alexandria database"}, "ground_state": {"method": "r²SCAN+U", "program": "dft", "energy_above_hull_meV_per_atom": 20}, "notes_on_the_results": {"notes": ["By their coarse meshes of k-points, the list's energies can be several meV off.", "The lowest calculated mixture of competing phases rests on the fitted energy of Fe, with which that metal's compounds are usually off by 0.1 eV for each of its atoms, and seldom by over 0.3. Alloys and other metal-rich compounds of Fe are left out in r²SCAN+U, and one of them might lower the mixture.", "Spins are opposed in all of the Fe–Fe pairs at 3.01 Å. The spins form alternating (100) layers, 3.0 Å apart.", "This is the lowest state found from nine collinear starts. The list's distances and energies, per Fe, are from rougher runs with fewer k-points, on the structure relaxed from parallel spins. With the two compared states relaxed and with the full k-points, this state lies 9.2 meV per Fe below parallel spins. The list leaves out further states, from −5.4 up.", "The electrons with a U may settle in several states, and this is the lowest that a search found in this cell."]}}